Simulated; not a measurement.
{"formula": "Na2Co(H2P2O7)2·4H2O", "space_group": "P2_1/m", "property": "refractive index and optical absorption", "method": {"name": "r²SCAN+U+rVV10 by independent particles, moved to HSE06's gap, without excitons, local fields, phonons or spin–orbit coupling", "program": "dft", "known_error": "We have no test on magnets, and in our tests on 54 other crystals with direct gaps over 1.2 eV, it missed the refractive index measured below the gap by 3% on average."}, "notes": ["In a magnet one shift for all transitions is crude, and those within an ion's own shell, which colour many such crystals, are missing. Local fields would lower the index and the absorption most for light polarised perpendicular to its layers. In our tests on four layered semiconductors, that index less the one within the layers was 0.2 to 0.6 too high, so a large birefringence may be half the real one, and a small one many times too small or of the wrong sign.", "The onsets share the error of HSE06's gap. In our tests on 44 magnetic insulators of 3d metals, HSE06 missed the measured gap, mostly an edge of absorption, by 0.7 eV on average, and was usually too wide.", "Coordinates of k are in the reciprocal axes of the conventional cell.", "The remaining notes are on the crystal's structure and ground state.", "In our tests on oxides, the gap in r²SCAN with a U missed measured ones by 0.5 eV on average, and was about as often too wide as too narrow.", "r²SCAN+U+rVV10 can choose the wrong magnetic order, or give one to a crystal that really has none."], "caution": "The crystal's structure or ground state is in some doubt; see the notes after the results.", "structure": {"cell": {"a": 7.82, "b": 11.445, "c": 8.977, "beta": 112}, "sites": [["Na", "2e", 0.0172, 0.25, 0.0466], ["Na", "2e", 0.7553, 0.25, 0.5901], ["Co", "2e", 0.473, 0.25, 0.2372], ["H", "2e", 0.0821, 0.25, 0.391], ["H", "2e", 0.8725, 0.25, 0.3073], ["H", "4f", 0.1092, 0.1813, 0.785], ["H", "4f", 0.1591, 0.5194, 0.8368], ["H", "4f", 0.2532, 0.5024, 0.3769], ["H", "4f", 0.3777, 0.181, 0.4853], ["H", "4f", 0.3753, 0.6828, 0.9731], ["P", "4f", 0.3017, 0.5107, 0.1489], ["P", "4f", 0.2991, 0.501, 0.6682], ["O", "2e", 0.0393, 0.25, 0.7913], ["O", "2e", 0.4362, 0.25, 0.4579], ["O", "2e", 0.5557, 0.25, 0.0418], ["O", "2e", 0.985, 0.25, 0.2863], ["O", "4f", 0.1486, 0.0279, 0.7381], ["O", "4f", 0.201, 0.583, 1.002], ["O", "4f", 0.2587, 0.561, 0.2932], ["O", "4f", 0.2634, 0.0729, 0.5213], ["O", "4f", 0.2785, 0.1196, 0.1359], ["O", "4f", 0.3164, 0.6297, 0.6441], ["O", "4f", 0.4842, 0.0424, 0.8104]], "relaxed_in": "r²SCAN+U+rVV10 (U = 2.3 eV on Co)", "starting_structure": "a calculated one from the Materials Project"}, "values": {"refractive_index_at_long_wavelengths": 1.52, "electronic_permittivity": 2.32, "refractive_index_at_589_nm": 1.53, "refractive_index_at_589_nm_by_polarisation": {"perpendicular to the bc plane": 1.51, "along c": 1.54, "along b": 1.55}, "birefringence_at_long_wavelengths": 0.043, "birefringence_at_589_nm": 0.044, "abbe_number": 78, "onset_of_direct_absorption_at_1_per_μm_eV": 6.39, "onset_above_band_gap_eV": 1.24, "onset_of_direct_absorption_at_10_per_μm_eV": 8.29, "direct_absorption_at_589_nm_per_μm": 0, "efficiency_of_an_ideal_solar_cell_0.5_μm_thick_by_direct_absorption_percent": 0.0}, "ground_state": {"method": "r²SCAN+U+rVV10", "program": "dft", "energy_above_hull_meV_per_atom": 16, "magnetic_order": "antiferromagnetic", "kind_of_order_is_decided_in_this_method": false}, "notes_on_the_results": {"notes": ["Every transition is moved up by 1.12 eV, which makes the least direct gap 5.15 eV, as in HSE06. That is also its band gap.", "The transition across r²SCAN+U+rVV10's least direct gap, at the zone-boundary point k = (0.5, 0, −0.5), is forbidden or nearly so: its Kane energy 2|p|²/m is under 0.01 eV. No transition at that point up to 3.0 eV higher has a mean Kane energy of 1 eV.", "Direct absorption that is under 1 per μm, but can still matter in a thick piece, begins at the least direct gap of 5.15 eV.", "Some polarisation reaches 1 per μm at 6.26 eV, and at 6.87 eV all of them do, a spread of 0.61 eV. The first polarisation lies along b and the last at 51° from a, 90° apart. In between, the strongest absorption falls back to 0.72 per μm, at 6.33 eV.", "The remaining notes are on the crystal's structure and ground state.", "The magnetic order is undecided, since the lowest states are too close to rank with confidence. The spins lie 7.2 Å or more apart and hardly couple, so they would be paramagnetic at all but the lowest temperatures."]}, "run_times": {"this_property": ["HSE06 single point with band energies (74 atoms, 8 k-points, bands at 4 k-points, spin-polarised): 3.9 min on 32 vCPUs (Intel Xeon).", "r²SCAN+U+rVV10 single point with independent-particle optics (74 atoms, 48 k-points, 24-point k-mesh for the optics, 365 bands, k·p interpolation between the k-points, spin-polarised): 4.9 min on 16 vCPUs (AMD EPYC).", "r²SCAN+U+rVV10 single point with independent-particle optics (74 atoms, 48 k-points, 1 k-point for the optics, 122 empty bands, spin-polarised): 7.3 min on 16 vCPUs (AMD EPYC).", "Together these used 5.3 vCPU-hours."]}}